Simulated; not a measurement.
{"formula": "Sc5ZrAl6", "space_group": "Immm", "property": "orbital make-up of the electronic states", "method": {"name": "r²SCAN, with Löwdin's projections of the states", "program": "our DFT code", "known_error": "In our tests on 61 crystals, our DFT code and VASP agreed within 0.05 eV on a centre and 1 point on a share nine times in ten, but another choice of orbitals often changes a share by 10 to 60% of itself, and typically moves a centre by 0.1 eV, or by 0.3 for an early metal's d and 0.7 for a metal's p."}, "notes": ["Our DFT code projects the states on free atoms' orbitals, made orthogonal by Löwdin's method, and our own script averages over energy, so counts and shares are approximate.", "A shell's centre is the mean energy of the middle 80% of its filled states, over all its element's atoms, and its marks are the means around their 10% and 90% points. Its count includes its share of the bonds, so a formally empty shell has one too.", "Energies are from the Fermi level, and states are counted down to −17 eV. A shell may have gaps between its marks, so its centre is a mean and needn't be a level. Weight in a distant band can pull a mark far out, and the centre too.", "Densities of states are of both spins, and are converged to about 5%, except beside narrow peaks and in dips. Those at the Fermi level are averaged over about 0.1 eV, so beside a steep edge they take in its tail.", "The rest of the states lies in shells that aren't named, such as most elements' outer s, or in no orbital, as between the atoms. Most metals' empty p shells aren't projected on, so their neighbours' counts and shares take in part of that weight.", "The d shell of Sc is wide enough to take in part of the neighbours' states, so its weight in the filled states and at the Fermi level can be too high."], "structure": {"cell": {"a": 4.759, "b": 6.768, "c": 14.241}, "sites": [["Sc", "2a", 0, 0, 0], ["Sc", "4i", 0, 0, 0.3361], ["Sc", "4j", 0.5, 0, 0.1691], ["Zr", "2d", 0.5, 0, 0.5], ["Al", "4h", 0, 0.2543, 0.5], ["Al", "8l", 0, 0.2471, 0.167]], "relaxed_in": "r²SCAN", "starting_structure": "a calculated one from the Alexandria database"}, "values": {"filled_shells": {"Sc 3d": {"electrons_per_atom": 2.0, "centre_eV": -1.99, "lower_mark_eV": -5.0, "upper_mark_eV": -0.4}, "Zr 4d": {"electrons_per_atom": 3.3, "centre_eV": -2.14, "lower_mark_eV": -5.1, "upper_mark_eV": -0.4}, "Al 3p": {"electrons_per_atom": 2.3, "centre_eV": -2.88, "lower_mark_eV": -6.0, "upper_mark_eV": -1.2}}, "states_at_the_fermi_level_per_eV_per_atom": 0.46, "mean_states_per_eV_per_atom_in_ranges_from_the_fermi_level": {"−1.5 to 0 eV": 0.46, "−0.3 to 0 eV": 0.37, "0 to 0.3 eV": 0.61, "0 to 1.5 eV": 1.11}, "shares_at_the_fermi_level_percent": {"Sc 3d": 59, "Zr 4d": 18, "Al 3p": 10, "the rest": 13}, "states_at_the_fermi_level_per_eV_per_atom_of_its_element": {"Sc 3d": 0.64, "Zr 4d": 0.99, "Al 3p": 0.091}}, "ground_state": {"method": "r²SCAN", "program": "our DFT code", "energy_above_hull_meV_per_atom": 39, "magnetic_order": "none"}, "notes_on_the_results": {"notes": ["Within 1.5 eV of the Fermi level the density of states, per eV and atom and averaged over about 0.1 eV, is highest (1.43) at +0.90 eV. Within 1.5 eV of the Fermi level it is lowest (0.32) at −0.25 eV."]}, "run_times": {"this_property": ["Our DFT code, r²SCAN single point with density of states (12 atoms, 8×8×8 k-mesh, 15×15×15 k-mesh for the density of states): 40 s on 16 vCPUs (AMD EPYC)."]}}